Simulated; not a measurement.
{"formula": "Li2BiSbTe4", "space_group": "P2/m", "property": "effective masses", "method": {"name": "r²SCAN+rVV10 without spin–orbit coupling or phonons, as the bare bands' conductivity masses, averaged over each edge's carriers at 300 K", "program": "The DFT code and BoltzTraP2 26.3.1", "known_error": "In our tests on two lead chalcogenides, of whose gaps spin–orbit coupling takes much, masses without it were about four times the measured ones or more."}, "notes": ["A carrier's mass is the harmonic mean over directions.", "The distance to the next band is the least at one k-point, among the states within 0.1 eV of the edge.", "Coordinates of k are in the reciprocal axes of the conventional cell.", "The remaining notes are on the crystal's structure and ground state.", "The ground state's two gaps alone don't show whether spin–orbit coupling has inverted the bands.", "Without spin–orbit coupling, the gap in r²SCAN+rVV10 of a compound of Pb, Bi or Po can be far wider than the real one, as it is in PbTe and Bi₂Te₃.", "With spin–orbit coupling a gap in r²SCAN+rVV10 is usually too narrow, unless the bands are inverted, so it needn't be nearer the real one than the gap without."], "caution": "Some of these results are doubtful; see the notes after them.", "structure": {"cell": {"a": 7.477, "b": 4.336, "c": 7.506, "beta": 109.49}, "sites": [["Li", "1a", 0, 0, 0], ["Li", "1f", 0, 0.5, 0.5], ["Bi", "1e", 0.5, 0.5, 0], ["Sb", "1g", 0.5, 0, 0.5], ["Te", "2m", 0.2384, 0, 0.7412], ["Te", "2n", 0.2416, 0.5, 0.2525]], "relaxed_in": "r²SCAN+rVV10", "starting_structure": "a calculated one from the Alexandria database"}, "values": {"electron_mass_mₑ": 0.25, "electron_masses_by_direction_mₑ": {"along b": 0.17, "along c": 0.24, "normal to the bc plane": 0.48}, "electron_density_of_states_mass_mₑ": 0.34, "effective_density_of_conduction_states_at_300_K_per_cm3": 4.9e+18, "conduction_bottom_at": "zone-boundary point k = (0.5, 0, 0)", "distance_to_the_next_conduction_band_eV": 0.21, "hole_mass_mₑ": 0.62, "hole_masses_by_direction_mₑ": {"along c": 0.57, "along b": 0.62, "normal to the bc plane": 0.69}, "hole_density_of_states_mass_mₑ": 1.8, "effective_density_of_valence_states_at_300_K_per_cm3": 5.9e+19, "valence_top_at": "near k = (0.47, 0.08, 0.04)", "distance_to_the_next_valence_band_eV": 0.27}, "ground_state": {"method": "r²SCAN+rVV10", "program": "dft", "energy_above_hull_meV_per_atom": 16, "magnetic_order": "none"}, "notes_on_the_results": {"notes": ["Spin–orbit coupling, which is left out, takes much of HSE06's gap, so the real masses may be far from these, and even several times lighter.", "Spin–orbit coupling may invert these bands, which would make these masses false."]}, "run_times": {"this_property": ["r²SCAN+rVV10 single point with band energies, 5 runs (8 atoms, 48 k-points): from 7 s to 13 s (both of those: bands at 320 k-points) on 16 vCPUs, summing to 51 s.", "r²SCAN+rVV10 single point with band energies, 2 runs (8 atoms, 48 k-points): 6 s (bands at 20 k-points) and 6 s (bands at 1 k-point) on 4 vCPUs (AMD EPYC).", "BoltzTraP2, band interpolation and Boltzmann transport (8 atoms, 5 bands, 602 irreducible k-points): 33 s on 4 vCPUs (AMD EPYC).", "Together these used 17 vCPU-minutes."]}}